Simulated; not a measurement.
{"formula": "Cs2PdBr2Cl2", "space_group": "Cmmm", "property": "relaxed structure and formation energy", "method": {"name": "r²SCAN+rVV10", "program": "dft"}, "notes": ["A learned potential took the relaxation's first steps, and DFT finished it. No distortion of lower symmetry was looked for, except any that an order of spins or orbitals brings, so the crystal may be unstable against one.", "The hull is built from a list of measured and predicted phases of these elements, in the same method. Most of those were relaxed by a learned potential and then loosely by DFT, which in a few left the potential's cell as it was.", "In our tests the cohesive energies of 22 transition metals missed by 0.4 eV per atom on average, and a compound carries its elements' errors in proportion.", "The formation energy is relative to bcc Cs, fcc Pd (ferromagnetic in r²SCAN+rVV10, unlike the real metal; the moments lower that metal by about 10 meV per Pd atom), solid Br₂ and Cl₂ molecules.", "Our list of phases has no other structure of this formula, so none was compared.", "In our tests on compounds of Rh, Ir, Pd, Pt or Au with oxygen or a halogen, the gap in r²SCAN+rVV10 was typically 30 to 50% narrower than HSE06's, which may itself be too wide."], "values": {"formation_energy_eV_per_atom": -1.528, "energy_above_hull_meV_per_atom": 15, "cohesive_energy_eV_per_atom": 3.18, "band_gap_eV": 1.71, "gap_is_direct": true, "least_direct_gap_eV": 1.71, "density_g_per_cm3": 3.78, "volume_Å3_per_atom": 37.85, "magnetic_order": "none", "dimensions_of_bonding": 3, "is_polar": false, "nearest_neighbours_Å": {"Pd–Cl": 2.32, "Pd–Br": 2.46, "Cs–Cl": 3.48}, "neighbours": {"Cs": "4 Cl at 3.48 Å and 4 Br at 3.65 Å [distorted CsCl₄Br₄ cube]", "Pd": "2 Cl at 2.32 Å and 2 Br at 2.46 Å [PdCl₂Br₂ square]", "Br": "1 Pd at 2.46 Å and 4 Cs at 3.65 Å", "Cl": "1 Pd at 2.32 Å and 4 Cs at 3.48 Å"}, "lowest_mixture_of_other_formulas": [{"formula": "CsPdBr3", "space_group": "Pm-3m", "share_of_atoms": 0.476, "formation_energy_eV_per_atom": -1.116, "structure_is_from": "the Materials Project"}, {"formula": "CsCl", "space_group": "Pm-3m", "share_of_atoms": 0.286, "formation_energy_eV_per_atom": -2.341, "structure_is_from": "the Materials Project"}, {"formula": "CsPdCl3", "space_group": "Pm-3m", "share_of_atoms": 0.238, "formation_energy_eV_per_atom": -1.44, "structure_is_from": "the Materials Project"}], "energy_above_that_mixture_meV_per_atom": 15}, "structure": {"cell": {"a": 10.084, "b": 11.137, "c": 4.718}, "sites": [["Cs", "4e", 0.25, 0.25, 0], ["Pd", "2c", 0.5, 0, 0.5], ["Br", "4h", 0.2559, 0, 0.5], ["Cl", "4j", 0, 0.2918, 0.5]], "relaxed_in": "r²SCAN+rVV10", "before_relaxation": {"source": "a calculated one, made by putting other elements into a structure from the Materials Project or the Crystallography Open Database and relaxing it with the learned potential PET-OMat", "space_group": "Cmmm", "cell": {"a": 10.546, "b": 11.409, "c": 4.876}, "sites": [["Cs", "4e", 0.25, 0.25, 0], ["Pd", "2c", 0.5, 0, 0.5], ["Br", "4h", 0.2652, 0, 0.5], ["Cl", "4j", 0, 0.2956, 0.5]]}}, "notes_on_the_results": {"notes": ["The relaxed crystal is itself among the listed phases, one from OQMD.", "No moments survive from a start with parallel spins.", "The band gap is direct, at the zone-boundary point k = (0, 1, 0). Here k is in the reciprocal axes of the conventional cell."], "on_the_method": {"known_error": "On compounds with a large volume per atom in our tests, it missed measured formation enthalpies by 0.06 eV per atom and volumes by 1.7% on average. Its competing phases and elements may have used any of our builds. Put on one zero, their energies agreed within 0.13 meV per atom in nine of ten, but about one magnetic run in fifty ended in another state."}}, "run_times": {"relaxation_and_ground_state": ["The learned potential PET-MAD, first guess at the structure, which DFT may not use (7 atoms): 11 s on 4 vCPUs (Intel Xeon).", "r²SCAN+rVV10 single point (7 atoms, 45 k-points, spin-polarised): 14 s on 4 vCPUs (Intel Xeon).", "r²SCAN+rVV10 relaxation (7 atoms, 45 k-points, 6 steps): 16 s on 4 vCPUs (AMD EPYC).", "r²SCAN+rVV10 relaxation (7 atoms, 144 k-points, 2 steps): 8 s on 16 vCPUs (AMD EPYC).", "r²SCAN+rVV10 single point with band energies, 2 runs (7 atoms, 45 k-points): 7 s (bands at 46 k-points) and 7 s (bands at 4 k-points) on 4 vCPUs (AMD EPYC).", "Together these used 5.8 vCPU-minutes."]}}